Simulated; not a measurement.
{"material": "amorphous Zr₄₉Si₃₅Hf₁₆ oxide", "nominal_atomic_percent": {"Hf": 5.33, "O": 66.67, "Si": 11.67, "Zr": 16.33}, "how_its_cells_were_made": "The learned potential PET-MAD-S 1.6 cooled 6 melts of about 100 atoms (starting temperature 3900 to 4300 K) at 86 to 95 K/ps, with its pressure corrected to DFT's, to 45% of their starting temperature, and then to 300 K in a few ps. VASP, in r²SCAN+rVV10 without spin, then relaxed each glass's atoms and volume at 0 K. Springs kept the hot anions from pairing. So fast a quench leaves more disorder than a real glass has, and the composition may really crystallise or unmix.", "cell": "Number 1 of 6. One cell's values scatter about the glass's.", "atoms_in_the_cell": {"Hf": 5, "O": 66, "Si": 12, "Zr": 16}, "structure": {"method": "A learned potential's quench, last relaxed in r²SCAN+rVV10 by our DFT code.", "cubic_cell_side_angstrom": 10.782, "positions_angstrom": {"Hf": [[3.41, 8.52, 4.97], [7.15, 3.61, 6.98], [5.0, 0.47, 6.06], [2.82, 4.55, 1.64], [2.36, 5.95, 6.43]], "O": [[9.45, 1.08, 9.7], [0.03, 6.42, 2.89], [2.52, 6.41, 2.36], [5.57, 1.28, 1.95], [1.33, 0.08, 5.1], [8.02, 5.41, 7.05], [7.74, 7.97, 6.87], [6.87, 0.03, 5.29], [9.59, 7.51, 5.27], [2.59, 2.34, 4.59], [8.59, 1.08, 2.61], [5.24, 2.01, 4.64], [1.89, 1.51, 0.05], [3.54, 7.88, 9.78], [3.43, 3.98, 6.65], [8.2, 2.99, 8.51], [7.96, 2.98, 5.23], [2.61, 9.89, 0.63], [5.64, 7.28, 7.98], [5.03, 9.12, 6.17], [6.99, 7.05, 10.19], [3.19, 2.71, 8.83], [5.83, 9.69, 9.13], [3.64, 5.89, 0.26], [7.11, 3.34, 2.85], [0.22, 5.16, 5.9], [9.67, 3.9, 3.38], [1.71, 7.27, 4.87], [1.89, 8.69, 2.88], [3.88, 3.18, 0.44], [6.26, 5.04, 0.49], [3.72, 10.62, 4.54], [7.07, 2.02, 10.71], [5.41, 2.25, 7.22], [5.49, 4.29, 8.54], [2.46, 4.85, 4.57], [6.74, 9.96, 2.54], [7.86, 5.57, 4.21], [4.49, 8.19, 3.22], [6.96, 7.23, 2.05], [5.23, 8.78, 1.06], [9.36, 3.32, 0.16], [3.38, 5.74, 8.33], [4.46, 0.86, 10.25], [9.06, 9.08, 3.4], [9.59, 0.04, 5.42], [3.69, 0.08, 7.5], [7.8, 9.95, 10.74], [2.23, 0.83, 2.57], [4.49, 4.13, 2.7], [6.83, 8.04, 4.31], [9.5, 8.21, 0.93], [1.19, 4.82, 0.17], [1.0, 7.61, 10.72], [10.66, 9.63, 9.64], [0.86, 6.33, 7.95], [0.11, 10.77, 1.33], [9.46, 7.45, 9.08], [1.19, 3.67, 2.45], [8.73, 5.73, 1.35], [4.26, 6.65, 5.45], [2.74, 8.05, 6.92], [8.66, 10.03, 7.91], [5.85, 4.68, 5.74], [0.1, 2.32, 5.74], [0.24, 0.43, 7.58]], "Si": [[1.41, 7.19, 3.28], [10.32, 8.19, 10.31], [1.66, 0.3, 1.15], [8.49, 2.35, 9.95], [0.12, 0.74, 5.99], [7.3, 6.26, 0.78], [8.14, 3.99, 3.95], [9.93, 10.71, 8.68], [2.44, 0.8, 4.15], [3.32, 1.96, 10.25], [6.03, 8.48, 2.73], [4.31, 3.33, 7.86]], "Zr": [[9.75, 6.46, 6.97], [4.26, 3.78, 4.71], [5.06, 6.07, 9.52], [6.23, 6.72, 5.93], [8.36, 9.35, 5.44], [4.07, 9.03, 8.11], [7.45, 8.59, 8.83], [5.83, 3.13, 1.25], [3.27, 8.15, 1.2], [5.95, 10.6, 0.35], [1.93, 6.22, 9.65], [0.75, 3.72, 4.55], [10.36, 4.41, 1.38], [6.89, 1.15, 3.54], [8.91, 7.1, 3.23], [9.06, 10.18, 1.65]]}}, "density": {"method": "The volume that VASP's r²SCAN+rVV10 gave after the learned potential's quench.", "known_error": "It was 4% from the measured density (root mean square) in 45 oxide glasses and dense films.", "g_per_cm3": 4.96}, "thermal_conductivity": {"method": "Calculated by the harmonic theory of Allen and Feldman, in r²SCAN+rVV10 without spin, by our plane-wave PAW DFT code. That relaxed the cell's atoms again at its volume, to 0.003 eV/Å, and found its force constants by perturbation theory, at 500 eV and Γ. They were interpolated to 4×4×4 wavevectors, with the long-ranged forces of the Born charges. A mode's diffusivity sums its couplings to the others by the heat flux, and we gave that sum's delta function a Gaussian's standard deviation of 1.3 meV, which is four spacings of the lower half of the modes. The modes have Bose–Einstein statistics, and the structure is frozen at every temperature. Anharmonicity, the long free paths of sound waves, any electrons' heat and a film's interfaces are left out.", "known_error": "It usually reads low, and it failed its check on films. For about 55 bulk oxide glasses at room temperature, it gave a median 0.8 of the measured value, and 0.65 to 1.1 for eight in ten. About a quarter of those were measured as diffusivities, which we multiplied by our own heat capacities. For 19 oxide and nitride films the median was 0.8 too, but that range was 0.5 to 1.6, and it predicted the changes between one laboratory's films no better than assuming none. In–Zn and In–Ga–Zn oxides read 0.45 to 0.75, and no oxide of Hf or Zr could be checked. Other temperatures are nearly unchecked, and the cold values can be much lower still, as Si₃N₄'s was at 100 K.", "at_300_k_w_per_m_k": 0.87, "along_x_y_and_z_at_300_k_w_per_m_k": [0.819, 0.827, 0.963], "by_temperature_w_per_m_k": {"100 K": 0.426, "150 K": 0.597, "200 K": 0.719, "250 K": 0.806, "300 K": 0.87, "400 K": 0.952, "500 K": 0.999, "600 K": 1.03}}, "dielectric_response": {"method": "Perturbation theory in r²SCAN+rVV10 by our DFT code, on a shifted 2×2×2 mesh, with the ions' part from the harmonic modes at Γ. One soft mode can dominate that part in a cell.", "known_error": "These weren't themselves checked against measurements. In 356 oxide cells both constants were a median 2% above those of a method in VASP, whose static constant erred by about 25% against measured oxides. That one was 1.6 to 1.8 times too high for five of nine films with much La or Zr, and only 0.4 to 0.6 of the four highest measured constants, those of Nb₂O₅, SrTa₂O₆, LaLuO₃ and a bismuth borate.", "electronic_dielectric_constant": 3.7, "static_dielectric_constant": 14.7, "mean_born_charges_e": {"Hf": 4.8, "O": -2.22, "Si": 3.67, "Zr": 4.91}}, "run_times": ["r²SCAN+rVV10 relaxation, perturbation theory with a field and Allen–Feldman sums in our DFT code (99 atoms): 505 s on 16 vCPUs (AMD EPYC)."]}